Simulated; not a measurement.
{"formula": "MgAl2O4", "space_group": "Fd-3m", "property": "a dopant's or impurity's charge states, levels and formation energy", "of": {"defect": "Ge on Al's site"}, "series": ["Guests on Al's site in MgAl2O4 (Fd-3m)", "Ge on Al's site in different crystals"], "results": {"r²SCAN": {"method": {"name": "r²SCAN supercell at one k-point, searched from several starting structures in PBEsol, corrected for its size, and set against HSE06's band edges, with the energies of the states that are stable or nearly so from a larger supercell of 182 atoms", "program": "VASP 6.6.1 for the supercells and the alignment of the band edges, and our DFT code for the host's permittivities, gap in HSE06 and competing phases, with our own scripts for the search, the relaxations and the size correction", "known_error": "As it's run here, 16 levels of single donors were 0.12 eV from measured ones on average, or 39% of their mean depth. It gave no value for 4 more, which may be the harder ones. The tests of the method as it's run here weren't blind: the calculation, and our rules for which values count, were refined after results on those cases had been seen, though nothing was fitted to them. With earlier builds and no larger supercell, a blind test missed our pass mark on 20 donors, whose depths were 0.15 eV from measured ones on average (75% of the mean depth). Formation energies were checked only for 8 interstitial 3d metals in Si, and were 0.43 eV (16%) from measured ones on average, and mostly too low.", "formation_energies": "They are VASP's, all lowered by 0.11 eV, which is our DFT code's difference from it on single points at a charge of +1, each with its own elements. That is because VASP's PAW files here are lighter. At a charge of −1 the shifted energy still lies about 0.13 eV below our DFT code's."}, "values": {"host_band_gap_in_HSE06_eV": 7.18, "stable_charges": [1, -1], "transition_levels": [{"charges": "+1/-1", "above_valence_band_eV": 5.46, "below_conduction_band_eV": 1.72}], "formation_energy_with_fermi_level_at_valence_band_top_eV": {"+1": -3.44, "0": 2.38, "-1": 7.48}, "formation_energy_with_fermi_level_in_mid_gap_eV": 0.15, "growth_for_these_energies": {"favours_the_defect": "most", "chemical_potentials_from_elements_at_0_K_eV": {"Ge": 0.0, "Al": -4.13}, "in_equilibrium_with": ["elemental Ge", "solid MgGeO₃ from the Materials Project", "solid Al₂GeO₅ (structure by analogy)"]}, "capture_of_a_carrier": {"charge_before": -1, "captures": "hole", "zero_phonon_line_eV": 5.1, "relaxation_energy_eV": 1.55, "mean_phonon_energy_meV": 63, "huang_rhys_factor": 24.5, "classical_barrier_to_nonradiative_capture_eV": 2.04, "emission_peak_if_radiative_eV": 3.56, "emission_width_at_300_K_eV": 0.8}}, "bader_charges": {"method": "Bader's partition of r²SCAN's density in our DFT code, on VASP's structures and spins, in units of e. They are usually much smaller than formal charges.", "by_the_cell's_charge": {"+1": {"guest": 2.54, "atom_that_it_replaces": 2.59, "nearest_neighbours": [{"element": "O", "count": 6, "mean_charge": -1.59, "in_the_perfect_crystal": -1.73}]}, "−1": {"guest": 1.28, "atom_that_it_replaces": 2.59, "nearest_neighbours": [{"element": "O", "count": 6, "mean_charge": -1.65, "in_the_perfect_crystal": -1.73}]}}}, "second_code": {"method": "Our DFT code repeated the stable states in r²SCAN as single points on VASP's structures and spins, with its own PAW files and its own energies of the elements. It then searched each for a lower electronic state, with the spin free and the atoms held. The structures, the band edges, any change in a larger supercell and any hydrogen-like estimate are taken from the first calculation, so those aren't checked.", "levels_above_valence_band": {"(+1/−1)": {"VASP_eV": 5.46, "dft_eV": 5.52, "difference_as_percent_of_the_gap": 0.9}}, "formation_energy_from_the_elements_in_mid_gap": {"VASP_eV": 4.39, "dft_eV": 4.28, "difference_as_percent": -2.4}, "search_by_charge": {"+1": "It found no state more than 0.05 eV lower.", "−1": "It found no state more than 0.05 eV lower."}}, "g0w0": {"method": "Our DFT code ran G₀W₀ from r²SCAN, without spin–orbit coupling, on the host's own cell, with a k-mesh of 3×3×3, and on the defect's closed shells, with the supercell's 84 sites and one k-point. A closed shell's quasiparticle gives the level with the atoms held, and our own code corrects that for the cell's size, taking its charge as a point. VASP's energy of the relaxation that follows is added where an electron leaves, and subtracted where one arrives. A level that takes several electrons at once is the mean of its steps. These levels weren't converged in the cell's size or checked against measurements, and a d or f level can depend strongly on the functional from which G₀W₀ starts.", "host's_gap_eV": 8.76, "levels": {"(+1/−1)": {"r²SCAN's_level_as_percent_of_HSE06's_gap": 76, "G₀W₀'s_level_above_its_valence_band_eV": 6.38, "as_percent_of_its_gap": 73, "steps": [{"from_charge": 1, "to_charge": 0, "G₀W₀'s_level_with_the_atoms_held_eV": 8.5, "r²SCAN's_relaxation_energy_eV": 1.56, "change_in_a_larger_supercell_eV": -0.02}, {"from_charge": -1, "to_charge": 0, "G₀W₀'s_level_with_the_atoms_held_eV": 4.38, "r²SCAN's_relaxation_energy_eV": 1.55, "change_in_a_larger_supercell_eV": -0.09}]}}}}, "HSE06": {"method": {"name": "HSE06 supercell at one k-point, with the atoms relaxed from where r²SCAN left them after a search in PBEsol, and corrected for its size, with r²SCAN's changes of energy in a larger supercell of 182 atoms", "program": "Our DFT code, after the semilocal runs in VASP 6.6.1, with our own scripts for the search, the relaxations and the size correction", "known_error": "As it's run here, 19 levels of single donors were 0.10 eV from measured ones on average, or 32% of their mean depth. It gave no value for 1 more, which may be the harder ones. The tests of the method as it's run here weren't blind: the calculation, and our rules for which values count, were refined after results on those cases had been seen, though nothing was fitted to them. With an earlier build of VASP, no larger supercell and the atoms held, a blind test missed our pass mark on 20 donors, whose depths were 0.13 eV from measured ones on average (59% of the mean depth)."}, "values": {"host_band_gap_eV": 7.18, "stable_charges": [1, -1], "transition_levels": [{"charges": "+1/-1", "above_valence_band_eV": 5.49, "below_conduction_band_eV": 1.7}]}}, "DD-RSH-CAM": {"method": {"name": "DD-RSH-CAM supercell at one k-point, with the atoms relaxed from where r²SCAN left them after a search in PBEsol, and corrected for its size, with r²SCAN's changes of energy in a larger supercell of 182 atoms", "program": "Our DFT code, after the semilocal runs in VASP 6.6.1, with our own scripts for the search, the relaxations and the size correction", "known_error": "As it's run here, 20 levels of single donors were 0.15 eV from measured ones on average, or 50% of their mean depth, and mostly too deep. The tests of the method as it's run here weren't blind: the calculation, and our rules for which values count, were refined after results on those cases had been seen, though nothing was fitted to them. With an earlier build of VASP, no larger supercell and the atoms held, a blind test missed our pass mark on 17 donors, whose depths were 0.19 eV from measured ones on average (79% of the mean depth)."}, "values": {"host_band_gap_eV": 9.23, "stable_charges": [1, -1], "transition_levels": [{"charges": "+1/-1", "above_valence_band_eV": 7.16, "below_conduction_band_eV": 2.07}]}}}, "agreement": "The functionals r²SCAN, HSE06 and DD-RSH-CAM agree that this defect can turn positive (a donor level) or negative (an acceptor level), and that it is stable at a charge of +1 and −1. A level counts here however deep it is, and needn't dope the crystal. The one level that can be compared is (+1/−1): r²SCAN, HSE06 and DD-RSH-CAM put it 76%, 76% and 78% of the way up their gaps, and differ by 2% of the gap. These results aren't independent: the hybrids start from r²SCAN's structures and spins, or from each other's, and try no other charge, and r²SCAN takes HSE06's band edges.", "formation_energy_from_the_elements_in_mid_gap": {"about": "The guest comes from its element at 0 K, and any atom that it replaces returns to its own, so no compound limits their chemical potentials. The Fermi level is in the middle of HSE06's gap, and each method has its own lowest charge there. The elements have r²SCAN's structures and magnetic orders in each method, but for weak moments and moves worth under 0.05 eV, and any change that r²SCAN found in a larger supercell is added in each. Unless it's noted otherwise, the r²SCAN and rev-vdW-DF2 values are VASP's, shifted by our DFT code's difference from it on single points in r²SCAN. The HSE06 value comes from the same code and supercells as its levels, with no dispersion forces. The rev-vdW-DF2 value comes from single points in VASP on r²SCAN's structures and spins, at each charge within 0.5 eV of the lowest in r²SCAN. HSE06's and rev-vdW-DF2's formation energies haven't been checked against measurements.", "r²SCAN": {"program": "VASP, shifted towards our DFT code", "charge": 1, "energy_eV": 4.28}, "HSE06": {"program": "our DFT code", "charge": 1, "energy_eV": 4.19, "by_charge_with_fermi_level_at_valence_band_top_eV": {"+1": 0.6, "−1": 11.57}}, "rev-vdW-DF2": {"program": "VASP, shifted towards our DFT code", "charge": 1, "energy_eV": 4.26}, "agreement": {"on_the_sign": "they agree", "spread_eV": 0.09, "spread_as_percent_of_the_mean_size": 2}}, "explaining_quantities": {"about": "These are for the first supercell, and the charges that came out stable, except those whose energy is only an estimate. Each functional relaxes from the last one's structure, and stops once it's predicted to gain under 8 meV more (16 in r²SCAN, after its first step), so distances may be a few hundredths of an Å off its own minimum, or still the last one's. One k-point can split bonds that should be equal, by as much as 6% for a soft centre in a narrow gap, and so a splitting of that size doesn't show a real distortion. A guest's move off its site may be false too. Orbitals are Kohn–Sham ones at the supercell's one k-point, which misses the band edges, and count from that functional's own valence-band top with no correction for the cell's charge, so they aren't transition levels. The nearest atoms needn't all be bonded.", "host_band_edges_on_r²SCAN's_structure_with_the_mean_potentials_aligned": {"r²SCAN": {"valence_band_top_eV": 0.0, "conduction_band_bottom_eV": 6.2}, "HSE06": {"valence_band_top_eV": -0.86, "conduction_band_bottom_eV": 6.32}}, "host_static_permittivity_in_r²SCAN_principal_values": [8.0, 8.0, 8.0], "r²SCAN": {"moments_and_shares": "within VASP's atomic spheres", "nearest_atoms_of_the_replaced_atom_Å": {"O": [1.92, 1.92, 1.92, 1.92, 1.92, 1.92]}, "by_charge": {"+1": {"nearest_atoms_Å": {"O": [1.91, 1.91, 1.9, 1.91, 1.91, 1.91]}, "guest_off_its_site_Å": 0.0, "largest_move_of_a_host_atom_Å": 0.04, "the_cell's_moment_μB": 0, "highest_filled_orbital": {"eV": -0.08, "percent_on_the_guest": 0}, "lowest_empty_orbital": {"eV": 6.16, "percent_on_the_guest": 36}}, "-1": {"no_atom_moved_in_this_functional": true, "nearest_atoms_Å": {"O": [2.2, 2.2, 2.2, 2.21, 2.21, 2.23]}, "guest_off_its_site_Å": 0.03, "largest_move_of_a_host_atom_Å": 0.35, "the_cell's_moment_μB": 0, "highest_filled_orbital": {"eV": 3.45, "percent_on_the_guest": 38}, "lowest_empty_orbital": {"eV": 7.01, "percent_on_the_guest": 18}}}}, "HSE06": {"moments_and_shares": "Hirshfeld's and Voronoi's, in our DFT code", "nearest_atoms_of_the_replaced_atom_Å": {"O": [1.92, 1.92, 1.92, 1.92, 1.92, 1.92]}, "by_charge": {"+1": {"nearest_atoms_Å": {"O": [1.89, 1.89, 1.89, 1.89, 1.9, 1.9]}, "guest_off_its_site_Å": 0.0, "largest_move_of_a_host_atom_Å": 0.04, "the_cell's_moment_μB": 0, "highest_filled_orbital": {"eV": -0.08, "percent_on_the_guest": 0}, "lowest_empty_orbital": {"eV": 7.45, "percent_on_the_guest": 16}}, "-1": {"nearest_atoms_Å": {"O": [2.19, 2.2, 2.2, 2.2, 2.2, 2.24]}, "guest_off_its_site_Å": 0.01, "largest_move_of_a_host_atom_Å": 0.35, "the_cell's_moment_μB": 0, "highest_filled_orbital": {"eV": 3.77, "percent_on_the_guest": 33}, "lowest_empty_orbital": {"eV": 8.02, "percent_on_the_guest": 10}}}}, "DD-RSH-CAM": {"moments_and_shares": "Hirshfeld's and Voronoi's, in our DFT code", "nearest_atoms_of_the_replaced_atom_Å": {"O": [1.91, 1.91, 1.91, 1.91, 1.91, 1.91]}, "by_charge": {"+1": {"nearest_atoms_Å": {"O": [1.88, 1.88, 1.88, 1.88, 1.88, 1.89]}, "guest_off_its_site_Å": 0.0, "largest_move_of_a_host_atom_Å": 0.04, "the_cell's_moment_μB": 0, "highest_filled_orbital": {"eV": -0.09, "percent_on_the_guest": 0}, "lowest_empty_orbital": {"eV": 9.73, "percent_on_the_guest": 8}}, "-1": {"nearest_atoms_Å": {"O": [2.19, 2.19, 2.2, 2.21, 2.2, 2.24]}, "guest_off_its_site_Å": 0.01, "largest_move_of_a_host_atom_Å": 0.35, "the_cell's_moment_μB": 0, "highest_filled_orbital": {"eV": 4.37, "percent_on_the_guest": 36}, "lowest_empty_orbital": {"eV": 10.14, "percent_on_the_guest": 10}}}}}, "structure": {"host": {"relaxed_in": "r²SCAN", "relaxed_by": "our DFT code", "origin_choice": 2, "cell": {"a": 8.085}, "sites": [["Mg", "8a", 0.125, 0.125, 0.125], ["Al", "16d", 0.5, 0.5, 0.5], ["O", "32e", 0.2636, 0.2636, 0.2636]], "starting_structure": "a measured one from the Crystallography Open Database"}, "defect_in_r²SCAN": {"supercell_vectors_Å": [[-8.085, -4.042, 4.042], [-4.042, 4.042, 8.085], [-4.042, 8.085, -4.042]], "the_16_nearest_atoms_from_the_guest_by_charge_Å": {"+1": [["O", -0.1, -0.1, -1.9], ["O", 0.1, 1.9, 0.11], ["O", -0.1, -1.9, -0.1], ["O", 1.9, 0.1, 0.11], ["O", -1.9, -0.1, -0.1], ["O", 0.1, 0.1, 1.9], ["Al", 0.0, -2.05, -2.05], ["Al", -2.05, 0.0, -2.05], ["Al", 2.05, 2.05, 0.0], ["Al", -2.05, -2.05, 0.0], ["Al", 0.0, 2.05, 2.05], ["Al", 2.05, 0.0, 2.05], ["O", -1.9, -1.9, -1.9], ["O", 1.9, 1.9, 1.9], ["Mg", -1.03, 3.05, -1.02], ["Mg", 1.03, -3.05, 1.03]], "-1": [["O", 0.2, 0.24, 2.17], ["O", -2.18, -0.19, -0.22], ["O", -0.21, -0.19, -2.19], ["O", 0.2, 2.19, 0.19], ["O", 2.19, 0.24, 0.19], ["O", -0.23, -2.21, -0.24], ["Al", 2.06, 0.08, 2.05], ["Al", -2.09, -2.06, -0.07], ["Al", -0.06, -2.06, -2.1], ["Al", -2.07, -0.03, -2.08], ["Al", 0.04, 2.09, 2.06], ["Al", 2.07, 2.09, 0.03], ["Mg", -1.01, -0.99, 3.01], ["Mg", 1.0, -3.02, 0.99], ["Mg", 3.02, -1.0, -1.02], ["Mg", -3.04, 1.04, 0.98]]}}}, "notes": {"on all the methods": ["Charges from +1 to −1 were calculated, in a supercell of 84 atoms whose images lie 9.9 Å apart. There, at one mean-value k-point, away from Γ, VASP relaxed 25 defect structures with PBEsol, and then, with r²SCAN, the best at each charge that the defect held. A relaxation stops, often at its first step in the second functional, once it is predicted to gain under 4 meV more in the first or 8 meV in the second (16 after its first step), and that gain is counted. One that runs out of steps may have up to 50 meV left. The size correction (after Kumagai and Oba) uses a static permittivity of 8.0. Of the structures in PBEsol, 12 began from random distortions, at charges of +1, 0 and −1. Where PBEsol left other forms near the best there, the lowest few were relaxed in r²SCAN too. Last, two in PBEsol began from the best structure of a nearby charge. That stage found no clearly lower state that is counted.", "Only the nearest neighbours are listed, so longer bonds may be left out.", "Every value leaves out spin–orbit coupling, which in r²SCAN hardly changes the host's gap.", "The host was relaxed with its symmetry kept. On a coarser k-mesh that both codes took, VASP's gap with the supercell's PAW files differs from our DFT code's in HSE06 by −0.018 eV (−0.3%), and in DD-RSH-CAM by −0.079 eV (−0.9%). The conduction-band bottom is set by our DFT code's gap, so depths below it from VASP's cells would change by as much against VASP's own.", "DD-RSH-CAM's share of exact exchange comes from the electronic permittivity in r²SCAN, and wasn't made self-consistent. Fitted to the screening in the random-phase approximation on r²SCAN's bands, its inverse range is 1.50 Å⁻¹.", "The search can still miss a lower structure. In 91 settled defects of a random sample, twelve further random starting structures at each charge that they held lowered the least energy at some Fermi level by over 0.1 eV in 11, in r²SCAN's first supercell. The median of those falls was 0.4 eV (17% of the gap), and the largest 1.9 eV. Counting unstable charges too, 27 of 424 states fell by over 0.1 eV. This record's values include no such further random structures.", "To scale any error here, 0.1 eV is 1.4% of this crystal's gap in HSE06. The tests and other runs of ours that the methods' notes cite mostly used earlier builds of the programs."], "on r²SCAN": ["Aligned by the mean electrostatic potential, HSE06's valence-band top lies 0.86 eV below r²SCAN's, and its conduction-band bottom 0.11 eV above r²SCAN's, whose gap is 6.20 eV with the supercell's settings. Unless it is said below, a deep level stays put while those edges move, so its depth changes by that edge's shift.", "With r²SCAN, VASP also relaxed the states that are stable or nearly so in a larger supercell, of 182 atoms whose images lie 12.8 Å apart, and corrected them likewise. That changed their energies by −0.02 eV at +1, −0.04 eV at 0 and −0.13 eV at −1. The results include those changes, while the structures and the relaxation that follows a capture are the first cell's. Any other charge takes the change of the nearest one that was repeated. Counting from the valence-band top, the first cell alone gave (+1/−1) at 5.51 eV.", "The level (+1/−1) takes more than one electron at once (negative U), and there the charge 0 lies 0.36 eV higher.", "At a charge of +1, it has 6 O at 1.91 Å, where Al had 6 O at 1.92 Å. At a charge of −1, it has 6 O at 2.20 to 2.23 Å, where Al had 6 O at 1.92 Å.", "At a charge of −1 the defect can capture a hole from the valence-band top, which frees 5.10 eV. The atoms then move, by 1.9 amu^½ Å in mass-weighted distance, and give 1.55 eV to phonons, so the emission peaks at 3.56 eV. Of that relaxation, 0.45 eV is the correction for the cell's size, mostly for the ions' polarisation beyond it. The motion and its forces are only those within the cell. By the forces that set off that motion, the phonons' mean energy is 63 meV, and so the Huang–Rhys factor is 25. That makes the band 0.74 eV wide at half its height in the cold, and 0.80 eV at 300 K. The two states' parabolas cross 2.0 eV up, which is the classical barrier to capture without light. Any error in HSE06's gap passes into these energies. This capture is at the level (0/−1), 5.10 eV above the valence-band top and 2.08 eV below the conduction-band bottom. That isn't among the levels above, since the state at a charge of 0 misses being stable by 0.36 eV where it comes nearest. In that state, with one unpaired electron and 40% of the atoms' spin on one Ge, it has 6 O at 2.06 Å, where Al had 6 O at 1.92 Å. Stiff modes rule the phonons' mean energy, so the Huang–Rhys factor is a lower bound. The hole is taken from its band's edge, though by this method it first traps itself in this crystal, by 0.67 eV, which would lower the zero-phonon line by as much. In our tests of an earlier version of this method in GaN, emission peaks were 0.15 to 0.9 eV too low, or 4 to 26% of its gap.", "O₂ is taken as no richer than at 1000 K and 1 bar, and all else is at 0 K. With the Fermi level less than 3.44 eV above the valence-band top its energy is below zero, so it would form until it had pushed the Fermi level back.", "HSE06 often makes so wide a gap too narrow, by a few tenths of an eV or, in the widest, by over 2 eV, so levels may lie further from one edge or both than is given, and one just inside the true gap may be missed. The edges' error also passes into the formation energies of charged states, and of those with a shallow or localised carrier.", "The chemical potentials rest on energies at 0 K in r²SCAN, by our DFT code, of the elements, the host and any competing phases, each relaxed within its symmetry and searched for lower magnetic states in small cells. Those phases were picked from lists of known and predicted crystals by earlier calculations and learned potentials' estimates, so one may have been missed. Unmeasured cells that seem to be only the host with a little of the guest weren't counted.", "The potentials depend on a compound of which our lists have no measured structure. If it isn't really so stable, the defect would usually cost less."], "on HSE06": ["Our DFT code then relaxed the perfect cell and three of the defect's structures in HSE06, on the same lattice. The perfect cell's atoms hardly moved. The valence-band top and the gap of 7.18 eV are HSE06's by our DFT code for the crystal's own cell, whose atoms were relaxed likewise, but on a k-mesh and with its symmetry kept. That hardly changed the gap.", "At each structure's end our DFT code searched for a lower electronic state, with the net spin free. The atoms were held in that search, so it can miss a state that is lower only once they have moved. For the states that count it found none more than 0.03 eV lower.", "With r²SCAN, VASP also relaxed the states that are stable or nearly so in a larger supercell, of 182 atoms whose images lie 12.8 Å apart, and corrected them likewise. That changed their energies by −0.02 eV at +1, −0.04 eV at 0 and −0.13 eV at −1. HSE06 wasn't run in that cell, and its energies at those charges are given the same changes. Any other charge takes the change of the nearest one that was repeated.", "As the Fermi level rises through the gap, the defect's charge goes from +1 to −1. (+1/−1) lies 5.49 eV above the valence-band top and 1.70 eV below the conduction-band bottom. It takes more than one electron at once (negative U), and there the charge 0 lies 0.46 eV higher.", "Counting from the valence-band top, the study from r²SCAN's energies, in the same gap, has (+1/−1) at 5.46 eV.", "At a charge of +1, it has 6 O at 1.89 Å, where Al had 6 O at 1.92 Å. At a charge of −1, it has 6 O at 2.19 to 2.24 Å, where Al had 6 O at 1.92 Å.", "The defect's own relaxation in HSE06 gained 0.01 eV at +1, 0.01 eV at 0 and 0.01 eV at −1.", "The following capture's numbers are only for information, and aren't settled, since one of its two states isn't counted as stable. At a charge of −1 the defect can capture a hole from the valence-band top, which frees 5.03 eV. The atoms then move, by 2.0 amu^½ Å in mass-weighted distance, and give 1.64 eV to phonons, so the emission peaks at 3.39 eV. Of that relaxation, 0.45 eV is the correction for the cell's size, mostly for the ions' polarisation beyond it. The motion and its forces are only those within the cell. By the forces that set off that motion, the phonons' mean energy is 63 meV, and so the Huang–Rhys factor is 26. That makes the band 0.76 eV wide at half its height in the cold, and 0.83 eV at 300 K. The two states' parabolas cross 1.8 eV up, which is the classical barrier to capture without light. Any error in HSE06's gap passes into these energies. This capture is at the level (0/−1), 5.03 eV above the valence-band top and 2.15 eV below the conduction-band bottom. That isn't among the levels above, since the state at a charge of 0 misses being stable by 0.46 eV where it comes nearest. In that state, with one unpaired electron and 34% of the atoms' spin on one Ge, it has 6 O at 2.05 Å, where Al had 6 O at 1.92 Å.", "HSE06 often makes so wide a gap too narrow, by a few tenths of an eV or, in the widest, by over 2 eV, so levels may lie further from one edge or both than is given, and one just inside the true gap may be missed."], "on DD-RSH-CAM": ["Our DFT code then relaxed the perfect cell and three of the defect's structures in DD-RSH-CAM, on the same lattice. The perfect cell's atoms moved by up to 0.01 Å, which gained 0.05 eV, and the defect's structures were given the same moves beforehand. The valence-band top and the gap of 9.24 eV are DD-RSH-CAM's by our DFT code for the crystal's own cell, whose atoms were relaxed likewise, but on a k-mesh and with its symmetry kept. That narrowed the gap by 0.02 eV. DD-RSH-CAM's share of exact exchange falls from 100% at short range to 34% at long range, which is the inverse of the crystal's electronic permittivity, and is half way between at 0.3 Å.", "At each structure's end our DFT code searched for a lower electronic state, with the net spin free. The atoms were held in that search, so it can miss a state that is lower only once they have moved. For the states that count it found none more than 0.03 eV lower.", "With r²SCAN, VASP also relaxed the states that are stable or nearly so in a larger supercell, of 182 atoms whose images lie 12.8 Å apart, and corrected them likewise. That changed their energies by −0.02 eV at +1, −0.04 eV at 0 and −0.13 eV at −1. DD-RSH-CAM wasn't run in that cell, and its energies at those charges are given the same changes. Any other charge takes the change of the nearest one that was repeated.", "As the Fermi level rises through the gap, the defect's charge goes from +1 to −1. (+1/−1) lies 7.16 eV above the valence-band top and 2.07 eV below the conduction-band bottom. It takes more than one electron at once (negative U), and there the charge 0 lies 0.57 eV higher.", "Counting from the valence-band top, the study from r²SCAN's energies, in HSE06's gap of 7.2 eV, has (+1/−1) at 5.46 eV. That puts (+1/−1) 1.72 eV below HSE06's conduction-band bottom.", "At a charge of +1, it has 6 O at 1.88 Å, where Al had 6 O at 1.91 Å. At a charge of −1, it has 6 O at 2.19 to 2.24 Å, where Al had 6 O at 1.91 Å.", "The defect's own relaxation in DD-RSH-CAM gained 0.02 eV at +1, 0.01 eV at 0 and 0.01 eV at −1.", "In our tests on oxides of Zn, Cd or main-group metals, DD-RSH-CAM's gap was usually wider than the measured one, in nine of them by 0.7 eV on average. So this gap may be too wide, and levels may lie nearer one edge or both than is given."]}, "run_times": ["HSE06 single point, with a search for lower states, in our DFT code, 2 runs (84 atoms): 163 to 214 s each on 8 vCPUs (AMD EPYC).", "HSE06 relaxation, with a search for lower states, in our DFT code, 4 runs (84 atoms): 75 to 860 s each on 8 vCPUs (AMD EPYC, Intel Xeon).", "HSE06 band edges of the host in our DFT code (14 atoms): 12 s on 16 vCPUs (AMD EPYC).", "HSE06 relaxation of the host's own cell in our DFT code (14 atoms): 20 s on 8 vCPUs (AMD EPYC).", "HSE06 band edges of the host in our DFT code (14 atoms): 80 s on 8 vCPUs (Intel Xeon).", "DD-RSH-CAM single point, with a search for lower states, in our DFT code (84 atoms): 335 s on 8 vCPUs (AMD EPYC).", "DD-RSH-CAM relaxation, with a search for lower states, in our DFT code, 4 runs (84 atoms): 305 to 640 s each on 8 vCPUs (AMD EPYC).", "DD-RSH-CAM band edges of the host in our DFT code (14 atoms): 18 s on 16 vCPUs (AMD EPYC).", "DD-RSH-CAM relaxation of the host's own cell in our DFT code (14 atoms): 108 s on 8 vCPUs (Intel Xeon).", "DD-RSH-CAM band edges of the host in our DFT code (14 atoms): 52 s on 8 vCPUs (AMD EPYC).", "HSE06 single point of a reference in our DFT code, 2 runs (1 to 2 atoms): 11 to 20 s each on 8 vCPUs (AMD EPYC).", "r²SCAN single point, with a search for lower states, in our DFT code, 3 runs (84 atoms): 34 to 209 s each on 8 vCPUs (AMD EPYC, Intel Xeon).", "r²SCAN single point of a reference in our DFT code, 2 runs (1 to 2 atoms): 3 to 4 s each on 8 vCPUs (AMD EPYC).", "G₀W₀ of the host in our DFT code (14 atoms): 7 s on 16 vCPUs (AMD EPYC).", "G₀W₀ of a doped supercell in our DFT code, 2 runs (84 atoms): 120 to 123 s each on 16 vCPUs (AMD EPYC)."]}